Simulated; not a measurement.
{"formula": "Li2CaZrSe4", "space_group": "P2/m", "property": "relaxed structure and formation energy", "method": {"name": "r²SCAN", "program": "dft", "known_error": "On compounds other than oxides and halides in our tests, it missed measured formation enthalpies by 0.06 eV per atom and volumes by 1.6% on average. Its competing phases and elements may have used any of our builds. Put on one zero, their energies agreed within 0.13 meV per atom in nine of ten, but about one magnetic run in fifty ended in another state."}, "notes": ["A learned potential took the relaxation's first steps, and DFT finished it. No distortion of lower symmetry was looked for, except any that an order of spins or orbitals brings, so the crystal may be unstable against one.", "The hull is built from a list of measured and predicted phases of these elements, in the same method. Most of those were relaxed by a learned potential and then loosely by DFT, which in a few left the potential's cell as it was.", "In our tests the cohesive energies of 22 transition metals missed by 0.4 eV per atom on average, and a compound carries its elements' errors in proportion.", "A label such as Li1 counts that element's sites, in the structure's order.", "The formation energy is relative to bcc Li, fcc Ca, ω-Zr (lower in r²SCAN than its usual form) and trigonal Se.", "Our list of phases has no other structure of this formula, so none was compared."], "values": {"formation_energy_eV_per_atom": -1.693, "energy_above_hull_meV_per_atom": 44, "cohesive_energy_eV_per_atom": 4.32, "band_gap_eV": 0.91, "gap_is_direct": true, "least_direct_gap_eV": 0.91, "density_g_per_cm3": 4.32, "volume_Å3_per_atom": 22.16, "magnetic_order": "none", "dimensions_of_bonding": 3, "is_polar": false, "nearest_neighbours_Å": {"Zr–Se": 2.68, "Li–Se": 2.72, "Ca–Se": 2.88}, "neighbours": {"Li1": "6 Se (4 at 2.88 and 2 at 2.93 Å) [LiSe₆ octahedron, angles 86 to 94°]", "Li2": "6 Se (2 at 2.72 and 4 at 2.75 Å) [LiSe₆ octahedron]", "Ca": "6 Se at 2.88 Å [CaSe₆ octahedron, angles 85 to 95°]", "Zr": "6 Se (2 at 2.68 and 4 at 2.75 Å) [ZrSe₆ octahedron]", "Se1": "1 Zr at 2.68 Å, 3 Li (2 at 2.75 and 1 at 2.93 Å) and 2 Ca at 2.88 Å", "Se2": "3 Li (1 at 2.72 and 2 at 2.88 Å), 2 Zr at 2.75 Å and 1 Ca at 2.88 Å"}, "shortest_distances_of_other_pairs_Å": {"Li–Ca": 3.94, "Li–Zr": 3.94, "Li–Li": 3.96, "Ca–Ca": 3.96, "Zr–Zr": 3.96}, "lowest_mixture_of_other_formulas": [{"formula": "Li2ZrSe3", "space_group": "C2/m", "share_of_atoms": 0.75, "formation_energy_eV_per_atom": -1.541, "structure_is_by_analogy": true}, {"formula": "CaSe", "space_group": "Fm-3m", "share_of_atoms": 0.25, "formation_energy_eV_per_atom": -2.324, "structure_is_from": "the Materials Project"}], "energy_above_that_mixture_meV_per_atom": 44}, "structure": {"cell": {"a": 6.8, "b": 3.963, "c": 6.961, "beta": 109.07}, "sites": [["Li", "1a", 0, 0, 0], ["Li", "1f", 0, 0.5, 0.5], ["Ca", "1e", 0.5, 0.5, 0], ["Zr", "1g", 0.5, 0, 0.5], ["Se", "2m", 0.2504, 0, 0.7286], ["Se", "2n", 0.2548, 0.5, 0.2689]], "relaxed_in": "r²SCAN", "before_relaxation": {"source": "a calculated one from the Alexandria database", "space_group": "P2/m", "cell": {"a": 6.816, "b": 3.975, "c": 6.981, "beta": 109.02}, "sites": [["Li", "1a", 0, 0, 0], ["Li", "1f", 0, 0.5, 0.5], ["Ca", "1e", 0.5, 0.5, 0], ["Zr", "1g", 0.5, 0, 0.5], ["Se", "2m", 0.2482, 0, 0.7285], ["Se", "2n", 0.253, 0.5, 0.2683]]}}, "notes_on_the_results": {"notes": ["Through its 6 Se, Li1 shares edges with 6 Li, 4 Ca and 2 Zr, and corners with 6 Zr. Through its 6 Se, Li2 shares edges with 6 Li, 2 Ca and 4 Zr, and corners with 6 Ca. Through its 6 Se, Ca shares edges with 6 Li, 2 Ca and 4 Zr, and corners with 6 Li. Through its 6 Se, Zr shares edges with 6 Li, 4 Ca and 2 Zr, and corners with 6 Li.", "No moments survive from a start with parallel spins.", "The band gap is direct, at Γ.", "At its size, the gap in r²SCAN is typically 20 to 40% too narrow, by our tests, and can be under half the real one."]}, "run_times": {"relaxation_and_ground_state": ["The learned potential PET-MAD, first guess at the structure, which DFT may not use (8 atoms): 9 s on 4 vCPUs (AMD EPYC).", "r²SCAN single point, 3 runs (8 atoms): from 10 s (240 k-points) to 40 s (256 k-points) on 4 vCPUs, summing to 64 s.", "r²SCAN relaxation (8 atoms, 120 k-points, 5 steps): 11 s on 16 vCPUs (Intel Xeon).", "r²SCAN single point with band energies (8 atoms, 120 k-points, bands at 216 k-points): 16 s on 16 vCPUs (Intel Xeon).", "r²SCAN single point with band energies (8 atoms, 120 k-points, bands at 5 k-points): 16 s on 4 vCPUs (Intel Xeon).", "Together these used 13 vCPU-minutes."]}}